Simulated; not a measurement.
{"material": "amorphous Nb₀.₆Ti₀.₄O₂.₃ on 4H-SiC", "family": "amorphous insulators on GaN and silicon carbide", "design": {"channel": "4H-SiC", "host": "Nb", "guest": "Ti", "share": 0.4, "nitrogen": 0}, "what": "one periodic stack of amorphous Nb₀.₆Ti₀.₄O₂.₃ and 4H-SiC(0001), with two interfaces", "formula": "Nb18Ti12C120H24O81Si120", "method": "Quenched from the melt with the learned potential PET-MAD, and partly relaxed in r²SCAN with the channel's inner planes held. The barriers use this stack's line-up, HSE06 edges for the channel, and dielectric-dependent PBE0 edges for the vibrating glass. The channel is two mirrored halves, whose backs are capped with hydrogen and face each other across a gap.", "check_against_measurements": {"summary": "Barriers for holes were compared with 18 photoemission values from three groups, mostly of simple oxides on GaN. A change of insulator within one group's values was 0.63 eV off, against 1.03 eV for predicting no change, but among the metal oxides alone it was hardly better than predicting no change. Barriers for electrons failed the same check (1.6 eV off, no better than no change), and oxynitrides, the interface's own dipole and the other properties are unchecked.", "properties": {"barrier for holes": {"bar": "missed, with an error in a change of 0.63 eV, where 0.5 was allowed and predicting no change gives 1.03", "least_change_taken_as_resolved": "0.65 eV"}}, "failed": {"barrier for electrons": "an error in a change of 1.63 eV, against a bar of 0.50 and 1.60 for predicting no change"}}, "known_limit": "Against 12 measured cases on GaN and SiC, ten of this method's conduction edges were within about 0.8 eV, as often high as low. MgO's was about 3 eV too low, and that of an oxide of Al and Ti 1.5 eV too high. So a change in the barrier for electrons between insulators was no better than predicting none.", "caveats": ["By our own rule, a cell is partly crystallised if its cations' strongest Bragg peak is over half a perfect crystal's. Glassy ones have 0.15 to 0.4 of it, and some lie between.", "The hybrid's gaps of these glasses can miss those of real films by about 2 eV either way. Silica's is 9.9 eV against a measured 8.9 (Afanas'ev and Stesmans, 2000), and MgO's barriers on GaN are 2.3 eV for holes and 0.1 for electrons, against a measured 1.2 and 2.8 (Supardan and colleagues, 2019)."], "quench_ps": 13.8, "partly_crystallised": false, "strongest_bragg_peak_of_the_cations": 0.403, "barriers_ev": {"electrons": 0.108, "holes": 1.626}, "r2scan_gap_at_one_k_point_ev": 1.521, "largest_force_left_ev_angstrom": 0.347, "structure_from_learned_potential": {"lattice_angstrom": [[9.228, 5.328, 0.0], [-9.228, 5.328, 0.0], [0.0, 0.0, 48.487]], "sites_fractional": [["Si", 0.0006, 0.5022, 0.5639], ["Si", 0.1671, 0.8343, 0.5638], ["Si", 0.0028, 0.0043, 0.5659], ["Si", 0.1674, 0.3347, 0.5663], ["Si", 0.3312, 0.6649, 0.5656], ["Si", 0.334, 0.1668, 0.5644], ["Si", 0.5013, 0.4996, 0.5656], ["Si", 0.6643, 0.8349, 0.566], ["Si", 0.503, 0.0024, 0.5648], ["Si", 0.6687, 0.3378, 0.5666], ["Si", 0.8327, 0.6669, 0.5639], ["Si", 0.8335, 0.1689, 0.5648], ["C", 0.1676, 0.6683, 0.5516], ["C", 0.3348, 0.0002, 0.5521], ["C", 0.1675, 0.1691, 0.5524], ["C", 0.3337, 0.4995, 0.5529], ["C", 0.4984, 0.8326, 0.5526], ["C", 0.5002, 0.3333, 0.5524], ["C", 0.6664, 0.6693, 0.5527], ["C", 0.834, 0.0008, 0.553], ["C", 0.6685, 0.1701, 0.5523], ["C", 0.8344, 0.5018, 0.5514], ["C", 1.0, 0.8362, 0.5523], ["C", 0.0009, 0.3343, 0.5526], ["Si", 0.167, 0.6671, 0.513], ["Si", 0.3339, 0.0, 0.5131], ["Si", 0.1668, 0.1675, 0.5134], ["Si", 0.3333, 0.4995, 0.5137], ["Si", 0.4996, 0.8329, 0.5135], ["Si", 0.5, 0.3333, 0.5135], ["Si", 0.6663, 0.6672, 0.5135], ["Si", 0.8334, 0.9999, 0.5136], ["Si", 0.6671, 0.1677, 0.5134], ["Si", 0.8332, 0.4999, 0.513], ["Si", 0.9998, 0.8339, 0.5132], ["Si", 0.0, 0.3333, 0.5134], ["C", 0.1667, 0.5, 0.5004], ["C", 0.3333, 0.8333, 0.5004], ["C", 0.1667, 1.0, 0.5004], ["C", 0.3333, 0.3333, 0.5004], ["C", 0.5, 0.6667, 0.5004], ["C", 0.5, 0.1667, 0.5004], ["C", 0.6667, 0.5, 0.5004], ["C", 0.8333, 0.8333, 0.5004], ["C", 0.6667, 1.0, 0.5004], ["C", 0.8333, 0.3333, 0.5004], ["C", 0.0, 0.6667, 0.5004], ["C", 0.0, 0.1667, 0.5004], ["Si", 0.1667, 0.5, 0.4613], ["Si", 0.3333, 0.8333, 0.4613], ["Si", 0.1667, 1.0, 0.4613], ["Si", 0.3333, 0.3333, 0.4613], ["Si", 0.5, 0.6667, 0.4613], ["Si", 0.5, 0.1667, 0.4613], ["Si", 0.6667, 0.5, 0.4613], ["Si", 0.8333, 0.8333, 0.4613], ["Si", 0.6667, 1.0, 0.4613], ["Si", 0.8333, 0.3333, 0.4613], ["Si", 0.0, 0.6667, 0.4613], ["Si", 0.0, 0.1667, 0.4613], ["C", 0.1667, 0.6667, 0.4483], ["C", 0.3333, 0.0, 0.4483], ["C", 0.1667, 0.1667, 0.4483], ["C", 0.3333, 0.5, 0.4483], ["C", 0.5, 0.8333, 0.4483], ["C", 0.5, 0.3333, 0.4483], ["C", 0.6667, 0.6667, 0.4483], ["C", 0.8333, 0.0, 0.4483], ["C", 0.6667, 0.1667, 0.4483], ["C", 0.8333, 0.5, 0.4483], ["C", 0.0, 0.8333, 0.4483], ["C", 0.0, 0.3333, 0.4483], ["Si", 0.1667, 0.6667, 0.4094], ["Si", 0.3333, 0.0, 0.4094], ["Si", 0.1667, 0.1667, 0.4094], ["Si", 0.3333, 0.5, 0.4094], ["Si", 0.5, 0.8333, 0.4094], ["Si", 0.5, 0.3333, 0.4094], ["Si", 0.6667, 0.6667, 0.4094], ["Si", 0.8333, 0.0, 0.4094], ["Si", 0.6667, 0.1667, 0.4094], ["Si", 0.8333, 0.5, 0.4094], ["Si", 0.0, 0.8333, 0.4094], ["Si", 0.0, 0.3333, 0.4094], ["C", 1.0, 0.5, 0.3965], ["C", 0.1667, 0.8333, 0.3965], ["C", 0.0, 0.0, 0.3965], ["C", 0.1667, 0.3333, 0.3965], ["C", 0.3333, 0.6667, 0.3965], ["C", 0.3333, 0.1667, 0.3965], ["C", 0.5, 0.5, 0.3965], ["C", 0.6667, 0.8333, 0.3965], ["C", 0.5, 1.0, 0.3965], ["C", 0.6667, 0.3333, 0.3965], ["C", 0.8333, 0.6667, 0.3965], ["C", 0.8333, 0.1667, 0.3965], ["Si", 1.0, 0.5, 0.3575], ["Si", 0.1667, 0.8333, 0.3575], ["Si", 0.0, 0.0, 0.3575], ["Si", 0.1667, 0.3333, 0.3575], ["Si", 0.3333, 0.6667, 0.3575], ["Si", 0.3333, 0.1667, 0.3575], ["Si", 0.5, 0.5, 0.3575], ["Si", 0.6667, 0.8333, 0.3575], ["Si", 0.5, 1.0, 0.3575], ["Si", 0.6667, 0.3333, 0.3575], ["Si", 0.8333, 0.6667, 0.3575], ["Si", 0.8333, 0.1667, 0.3575], ["C", 0.1667, 0.6667, 0.3445], ["C", 0.3333, 0.0, 0.3445], ["C", 0.1667, 0.1667, 0.3445], ["C", 0.3333, 0.5, 0.3445], ["C", 0.5, 0.8333, 0.3445], ["C", 0.5, 0.3333, 0.3445], ["C", 0.6667, 0.6667, 0.3445], ["C", 0.8333, 0.0, 0.3445], ["C", 0.6667, 0.1667, 0.3445], ["C", 0.8333, 0.5, 0.3445], ["C", 0.0, 0.8333, 0.3445], ["C", 0.0, 0.3333, 0.3445], ["H", 0.1667, 0.6667, 0.3224], ["H", 0.3333, 0.0, 0.3224], ["H", 0.1667, 0.1667, 0.3224], ["H", 0.3333, 0.5, 0.3224], ["H", 0.5, 0.8333, 0.3224], ["H", 0.5, 0.3333, 0.3224], ["H", 0.6667, 0.6667, 0.3224], ["H", 0.8333, 0.0, 0.3224], ["H", 0.6667, 0.1667, 0.3224], ["H", 0.8333, 0.5, 0.3224], ["H", 0.0, 0.8333, 0.3224], ["H", 0.0, 0.3333, 0.3224], ["Si", 0.9959, 0.4989, 0.9985], ["Si", 0.1628, 0.8368, 0.9992], ["Si", 0.0037, 0.0077, 0.0009], ["Si", 0.1652, 0.3369, 0.001], ["Si", 0.3343, 0.6722, 0.9994], ["Si", 0.3352, 0.177, 0.9999], ["Si", 0.5005, 0.5068, 0.0019], ["Si", 0.6655, 0.8388, 0.001], ["Si", 0.4987, 0.0028, 0.9986], ["Si", 0.6626, 0.3395, 0.999], ["Si", 0.8334, 0.6801, 0.9982], ["Si", 0.8338, 0.1709, 0.0003], ["C", 0.1643, 0.6686, 0.0115], ["C", 0.3325, 0.0052, 0.0115], ["C", 0.1686, 0.1724, 0.0139], ["C", 0.3323, 0.5052, 0.013], ["C", 0.4987, 0.8382, 0.0133], ["C", 0.5001, 0.3389, 0.0139], ["C", 0.6673, 0.6728, 0.0135], ["C", 0.8343, 0.0045, 0.0131], ["C", 0.6649, 0.1714, 0.0117], ["C", 0.832, 0.5073, 0.0109], ["C", 0.9995, 0.8386, 0.0134], ["C", 0.9987, 0.3369, 0.0136], ["Si", 0.166, 0.6667, 0.0512], ["Si", 0.3331, 0.0008, 0.0512], ["Si", 0.1671, 0.1674, 0.0522], ["Si", 0.333, 0.5011, 0.052], ["Si", 0.4995, 0.8342, 0.0519], ["Si", 0.5, 0.3339, 0.0522], ["Si", 0.6674, 0.6677, 0.0521], ["Si", 0.8337, 0.0008, 0.0519], ["Si", 0.6661, 0.1675, 0.0513], ["Si", 0.8332, 0.5016, 0.0509], ["Si", 0.9997, 0.8338, 0.0519], ["Si", 0.9997, 0.3341, 0.052], ["C", 0.1667, 0.5, 0.0648], ["C", 0.3333, 0.8333, 0.0648], ["C", 0.1667, 1.0, 0.0648], ["C", 0.3333, 0.3333, 0.0648], ["C", 0.5, 0.6667, 0.0648], ["C", 0.5, 0.1667, 0.0648], ["C", 0.6667, 0.5, 0.0648], ["C", 0.8333, 0.8333, 0.0648], ["C", 0.6667, 1.0, 0.0648], ["C", 0.8333, 0.3333, 0.0648], ["C", 0.0, 0.6667, 0.0648], ["C", 0.0, 0.1667, 0.0648], ["Si", 0.1667, 0.5, 0.1039], ["Si", 0.3333, 0.8333, 0.1039], ["Si", 0.1667, 1.0, 0.1039], ["Si", 0.3333, 0.3333, 0.1039], ["Si", 0.5, 0.6667, 0.1039], ["Si", 0.5, 0.1667, 0.1039], ["Si", 0.6667, 0.5, 0.1039], ["Si", 0.8333, 0.8333, 0.1039], ["Si", 0.6667, 1.0, 0.1039], ["Si", 0.8333, 0.3333, 0.1039], ["Si", 0.0, 0.6667, 0.1039], ["Si", 0.0, 0.1667, 0.1039], ["C", 0.1667, 0.6667, 0.1169], ["C", 0.3333, 0.0, 0.1169], ["C", 0.1667, 0.1667, 0.1169], ["C", 0.3333, 0.5, 0.1169], ["C", 0.5, 0.8333, 0.1169], ["C", 0.5, 0.3333, 0.1169], ["C", 0.6667, 0.6667, 0.1169], ["C", 0.8333, 0.0, 0.1169], ["C", 0.6667, 0.1667, 0.1169], ["C", 0.8333, 0.5, 0.1169], ["C", 0.0, 0.8333, 0.1169], ["C", 0.0, 0.3333, 0.1169], ["Si", 0.1667, 0.6667, 0.1558], ["Si", 0.3333, 0.0, 0.1558], ["Si", 0.1667, 0.1667, 0.1558], ["Si", 0.3333, 0.5, 0.1558], ["Si", 0.5, 0.8333, 0.1558], ["Si", 0.5, 0.3333, 0.1558], ["Si", 0.6667, 0.6667, 0.1558], ["Si", 0.8333, 0.0, 0.1558], ["Si", 0.6667, 0.1667, 0.1558], ["Si", 0.8333, 0.5, 0.1558], ["Si", 0.0, 0.8333, 0.1558], ["Si", 0.0, 0.3333, 0.1558], ["C", 1.0, 0.5, 0.1687], ["C", 0.1667, 0.8333, 0.1687], ["C", 0.0, 0.0, 0.1687], ["C", 0.1667, 0.3333, 0.1687], ["C", 0.3333, 0.6667, 0.1687], ["C", 0.3333, 0.1667, 0.1687], ["C", 0.5, 0.5, 0.1687], ["C", 0.6667, 0.8333, 0.1687], ["C", 0.5, 1.0, 0.1687], ["C", 0.6667, 0.3333, 0.1687], ["C", 0.8333, 0.6667, 0.1687], ["C", 0.8333, 0.1667, 0.1687], ["Si", 1.0, 0.5, 0.2077], ["Si", 0.1667, 0.8333, 0.2077], ["Si", 0.0, 0.0, 0.2077], ["Si", 0.1667, 0.3333, 0.2077], ["Si", 0.3333, 0.6667, 0.2077], ["Si", 0.3333, 0.1667, 0.2077], ["Si", 0.5, 0.5, 0.2077], ["Si", 0.6667, 0.8333, 0.2077], ["Si", 0.5, 1.0, 0.2077], ["Si", 0.6667, 0.3333, 0.2077], ["Si", 0.8333, 0.6667, 0.2077], ["Si", 0.8333, 0.1667, 0.2077], ["C", 0.1667, 0.6667, 0.2207], ["C", 0.3333, 0.0, 0.2207], ["C", 0.1667, 0.1667, 0.2207], ["C", 0.3333, 0.5, 0.2207], ["C", 0.5, 0.8333, 0.2207], ["C", 0.5, 0.3333, 0.2207], ["C", 0.6667, 0.6667, 0.2207], ["C", 0.8333, 0.0, 0.2207], ["C", 0.6667, 0.1667, 0.2207], ["C", 0.8333, 0.5, 0.2207], ["C", 0.0, 0.8333, 0.2207], ["C", 0.0, 0.3333, 0.2207], ["H", 0.1667, 0.6667, 0.2428], ["H", 0.3333, 0.0, 0.2428], ["H", 0.1667, 0.1667, 0.2428], ["H", 0.3333, 0.5, 0.2428], ["H", 0.5, 0.8333, 0.2428], ["H", 0.5, 0.3333, 0.2428], ["H", 0.6667, 0.6667, 0.2428], ["H", 0.8333, 0.0, 0.2428], ["H", 0.6667, 0.1667, 0.2428], ["H", 0.8333, 0.5, 0.2428], ["H", 0.0, 0.8333, 0.2428], ["H", 0.0, 0.3333, 0.2428], ["O", 0.3473, 0.9573, 0.8348], ["Nb", 0.9304, 0.9219, 0.8722], ["O", 0.6759, 0.3569, 0.5991], ["O", 0.0228, 0.2148, 0.9229], ["O", 0.6597, 0.8416, 0.9677], ["O", 0.6362, 0.5388, 0.7957], ["O", 0.9408, 0.22, 0.8211], ["O", 0.3149, 0.6474, 0.5989], ["O", 0.0239, 0.0193, 0.9672], ["O", 0.7791, 0.7173, 0.8724], ["O", 0.0941, 0.0644, 0.7133], ["Nb", 0.1204, 0.667, 0.9012], ["O", 0.6758, 0.4254, 0.8577], ["Ti", 0.0359, 0.6972, 0.6723], ["O", 0.5756, 0.8244, 0.9184], ["O", 0.8457, 0.3755, 0.7491], ["Nb", 0.1662, 0.189, 0.9399], ["O", 0.4764, 0.2427, 0.8188], ["O", 0.6122, 0.5864, 0.9208], ["O", 0.854, 0.5499, 0.6446], ["O", 0.158, 0.3268, 0.9676], ["O", 0.8438, 0.0801, 0.7287], ["Ti", 0.3319, 0.5306, 0.8478], ["O", 0.8362, 0.0377, 0.6435], ["O", 0.3792, 0.1494, 0.6965], ["O", 0.4306, 0.1961, 0.8733], ["O", 0.6735, 0.508, 0.7367], ["Nb", 0.7744, 0.4338, 0.7205], ["O", 0.1287, 0.1082, 0.6503], ["O", 0.3412, 0.3236, 0.9219], ["Nb", 0.6746, 0.0106, 0.6221], ["O", 0.4922, 0.989, 0.9648], ["O", 0.0444, 0.3296, 0.6456], ["O", 0.7486, 0.114, 0.7818], ["O", 0.3983, 0.7238, 0.8532], ["O", 0.1577, 0.3337, 0.6004], ["O", 0.1295, 0.6363, 0.6476], ["O", 0.1535, 0.4109, 0.8623], ["O", 0.9795, 0.4718, 0.9651], ["O", 0.3161, 0.1405, 0.598], ["Nb", 0.6572, 0.6546, 0.7625], ["O", 0.8349, 0.6592, 0.5982], ["O", 0.9266, 0.0969, 0.8753], ["O", 0.6604, 0.646, 0.647], ["O", 0.8669, 0.8826, 0.9167], ["Nb", 0.1778, 0.2835, 0.7945], ["O", 0.5432, 0.3335, 0.6492], ["O", 0.6594, 0.8525, 0.6001], ["O", 0.7024, 0.8246, 0.7871], ["O", 0.0698, 0.3744, 0.7778], ["Nb", 0.6543, 0.5117, 0.6267], ["Ti", 0.0109, 0.1696, 0.6293], ["O", 0.0492, 0.472, 0.912], ["Ti", 0.9833, 0.6474, 0.6184], ["Nb", 0.945, 0.0109, 0.7418], ["O", 0.619, 0.3784, 0.9083], ["Nb", 0.2034, 0.5136, 0.6293], ["O", 0.142, 0.8337, 0.9658], ["O", 0.1102, 0.6762, 0.866], ["O", 0.6397, 0.9727, 0.8289], ["O", 0.1488, 0.8561, 0.6919], ["Ti", 0.4434, 0.8339, 0.9412], ["O", 0.0338, 0.8185, 0.643], ["O", 0.0111, 0.5157, 0.5978], ["Nb", 0.9304, 0.317, 0.9373], ["O", 0.5254, 0.0102, 0.5982], ["O", 0.7981, 0.3965, 0.8063], ["O", 0.3395, 0.5352, 0.6503], ["O", 0.4986, 0.6305, 0.7497], ["O", 0.8404, 0.1784, 0.9669], ["O", 0.308, 0.4692, 0.813], ["O", 0.5915, 0.062, 0.6524], ["O", 0.8377, 0.718, 0.9647], ["O", 0.3095, 0.8039, 0.9151], ["Nb", 0.5201, 0.1794, 0.6688], ["O", 0.1991, 0.1788, 0.8261], ["O", 0.5181, 0.5045, 0.599], ["O", 0.3461, 0.6836, 0.9656], ["O", 0.5624, 0.0494, 0.8785], ["O", 0.8792, 0.9247, 0.8343], ["Ti", 0.4812, 0.9158, 0.8497], ["O", 0.6385, 0.3449, 0.9654], ["Nb", 0.3145, 0.1112, 0.8438], ["Ti", 0.0148, 0.8518, 0.942], ["O", 0.1182, 0.9727, 0.8656], ["O", 0.832, 0.8076, 0.7423], ["O", 0.3236, 0.0323, 0.6496], ["O", 0.832, 0.1601, 0.5995], ["O", 0.9262, 0.5786, 0.7008], ["Ti", 0.6347, 0.5419, 0.8821], ["O", 0.2772, 0.2736, 0.7679], ["O", 0.3442, 0.2098, 0.9662], ["O", 0.4744, 0.5105, 0.8649], ["O", 0.1533, 0.8338, 0.598], ["O", 0.8242, 0.3029, 0.8645], ["Ti", 0.6977, 0.7764, 0.9348], ["O", 0.761, 0.2487, 0.9168], ["O", 0.989, 0.7195, 0.9155], ["O", 0.6706, 0.279, 0.6954], ["O", 0.0218, 0.0209, 0.6001], ["Nb", 0.1839, 0.0019, 0.6237], ["Ti", 0.9698, 0.2649, 0.8577], ["Nb", 0.5184, 0.3893, 0.9414], ["O", 0.147, 0.0223, 0.9234], ["Nb", 0.6521, 0.2498, 0.8836], ["O", 0.9837, 0.0749, 0.7804], ["Ti", 0.1924, 0.0439, 0.6862], ["Nb", 0.8752, 0.3065, 0.7844], ["O", 0.508, 0.5141, 0.9682], ["Ti", 0.6422, 0.4095, 0.8188], ["Nb", 0.7969, 0.9896, 0.8069]]}, "structure_after_r2scan": {"lattice_angstrom": [[9.228, 5.328, 0.0], [-9.228, 5.328, 0.0], [0.0, 0.0, 48.487]], "sites_fractional": [["Si", 0.9995, 0.5004, 0.5639], ["Si", 0.1654, 0.8316, 0.5635], ["Si", 0.001, 0.0019, 0.5656], ["Si", 0.166, 0.3325, 0.5661], ["Si", 0.3302, 0.663, 0.5655], ["Si", 0.3319, 0.1639, 0.5646], ["Si", 0.4998, 0.4974, 0.5656], ["Si", 0.6631, 0.8328, 0.5658], ["Si", 0.5021, 0.0006, 0.5645], ["Si", 0.6675, 0.3354, 0.5664], ["Si", 0.8312, 0.6645, 0.5638], ["Si", 0.8321, 0.1667, 0.5648], ["C", 0.1667, 0.6664, 0.5516], ["C", 0.3336, 0.9982, 0.5521], ["C", 0.1663, 0.1672, 0.5524], ["C", 0.3328, 0.4977, 0.5529], ["C", 0.4972, 0.8307, 0.5525], ["C", 0.4985, 0.3309, 0.5525], ["C", 0.6653, 0.6671, 0.5528], ["C", 0.8326, 0.9991, 0.553], ["C", 0.6676, 0.1685, 0.5523], ["C", 0.8333, 0.5, 0.5514], ["C", 0.9985, 0.834, 0.5523], ["C", 0.9995, 0.3325, 0.5527], ["Si", 0.1669, 0.6668, 0.513], ["Si", 0.3337, 0.9996, 0.5131], ["Si", 0.1667, 0.1672, 0.5134], ["Si", 0.3332, 0.4991, 0.5137], ["Si", 0.4993, 0.8324, 0.5135], ["Si", 0.4995, 0.3327, 0.5136], ["Si", 0.6661, 0.6669, 0.5135], ["Si", 0.8331, 0.9996, 0.5135], ["Si", 0.6671, 0.1675, 0.5134], ["Si", 0.8331, 0.4996, 0.513], ["Si", 0.9994, 0.8335, 0.5132], ["Si", 0.9997, 0.333, 0.5134], ["C", 0.1667, 0.5, 0.5004], ["C", 0.3333, 0.8333, 0.5004], ["C", 0.1667, 1.0, 0.5004], ["C", 0.3333, 0.3333, 0.5004], ["C", 0.5, 0.6667, 0.5004], ["C", 0.5, 0.1667, 0.5004], ["C", 0.6667, 0.5, 0.5004], ["C", 0.8333, 0.8333, 0.5004], ["C", 0.6667, 1.0, 0.5004], ["C", 0.8333, 0.3333, 0.5004], ["C", 0.0, 0.6667, 0.5004], ["C", 0.0, 0.1667, 0.5004], ["Si", 0.1667, 0.5, 0.4613], ["Si", 0.3333, 0.8333, 0.4613], ["Si", 0.1667, 1.0, 0.4613], ["Si", 0.3333, 0.3333, 0.4613], ["Si", 0.5, 0.6667, 0.4613], ["Si", 0.5, 0.1667, 0.4613], ["Si", 0.6667, 0.5, 0.4613], ["Si", 0.8333, 0.8333, 0.4613], ["Si", 0.6667, 1.0, 0.4613], ["Si", 0.8333, 0.3333, 0.4613], ["Si", 0.0, 0.6667, 0.4613], ["Si", 0.0, 0.1667, 0.4613], ["C", 0.1667, 0.6667, 0.4483], ["C", 0.3333, 0.0, 0.4483], ["C", 0.1667, 0.1667, 0.4483], ["C", 0.3333, 0.5, 0.4483], ["C", 0.5, 0.8333, 0.4483], ["C", 0.5, 0.3333, 0.4483], ["C", 0.6667, 0.6667, 0.4483], ["C", 0.8333, 0.0, 0.4483], ["C", 0.6667, 0.1667, 0.4483], ["C", 0.8333, 0.5, 0.4483], ["C", 0.0, 0.8333, 0.4483], ["C", 0.0, 0.3333, 0.4483], ["Si", 0.1667, 0.6667, 0.4094], ["Si", 0.3333, 0.0, 0.4094], ["Si", 0.1667, 0.1667, 0.4094], ["Si", 0.3333, 0.5, 0.4094], ["Si", 0.5, 0.8333, 0.4094], ["Si", 0.5, 0.3333, 0.4094], ["Si", 0.6667, 0.6667, 0.4094], ["Si", 0.8333, 0.0, 0.4094], ["Si", 0.6667, 0.1667, 0.4094], ["Si", 0.8333, 0.5, 0.4094], ["Si", 0.0, 0.8333, 0.4094], ["Si", 0.0, 0.3333, 0.4094], ["C", 1.0, 0.5, 0.3965], ["C", 0.1667, 0.8333, 0.3965], ["C", 0.0, 0.0, 0.3965], ["C", 0.1667, 0.3333, 0.3965], ["C", 0.3333, 0.6667, 0.3965], ["C", 0.3333, 0.1667, 0.3965], ["C", 0.5, 0.5, 0.3965], ["C", 0.6667, 0.8333, 0.3965], ["C", 0.5, 1.0, 0.3965], ["C", 0.6667, 0.3333, 0.3965], ["C", 0.8333, 0.6667, 0.3965], ["C", 0.8333, 0.1667, 0.3965], ["Si", 1.0, 0.5, 0.3575], ["Si", 0.1667, 0.8333, 0.3575], ["Si", 0.0, 0.0, 0.3575], ["Si", 0.1667, 0.3333, 0.3575], ["Si", 0.3333, 0.6667, 0.3575], ["Si", 0.3333, 0.1667, 0.3575], ["Si", 0.5, 0.5, 0.3575], ["Si", 0.6667, 0.8333, 0.3575], ["Si", 0.5, 1.0, 0.3575], ["Si", 0.6667, 0.3333, 0.3575], ["Si", 0.8333, 0.6667, 0.3575], ["Si", 0.8333, 0.1667, 0.3575], ["C", 0.1667, 0.6667, 0.3445], ["C", 0.3333, 0.0, 0.3445], ["C", 0.1667, 0.1667, 0.3445], ["C", 0.3333, 0.5, 0.3445], ["C", 0.5, 0.8333, 0.3445], ["C", 0.5, 0.3333, 0.3445], ["C", 0.6667, 0.6667, 0.3445], ["C", 0.8333, 0.0, 0.3445], ["C", 0.6667, 0.1667, 0.3445], ["C", 0.8333, 0.5, 0.3445], ["C", 0.0, 0.8333, 0.3445], ["C", 0.0, 0.3333, 0.3445], ["H", 0.1667, 0.6667, 0.3224], ["H", 0.3333, 0.0, 0.3224], ["H", 0.1667, 0.1667, 0.3224], ["H", 0.3333, 0.5, 0.3224], ["H", 0.5, 0.8333, 0.3224], ["H", 0.5, 0.3333, 0.3224], ["H", 0.6667, 0.6667, 0.3224], ["H", 0.8333, 0.0, 0.3224], ["H", 0.6667, 0.1667, 0.3224], ["H", 0.8333, 0.5, 0.3224], ["H", 0.0, 0.8333, 0.3224], ["H", 0.0, 0.3333, 0.3224], ["Si", 0.9973, 0.4961, 0.9999], ["Si", 0.1632, 0.8314, 0.9997], ["Si", 0.0036, 0.0017, 0.0007], ["Si", 0.1633, 0.3318, 0.0001], ["Si", 0.3338, 0.6678, 0.9997], ["Si", 0.3348, 0.1717, 0.0001], ["Si", 0.5027, 0.5025, 0.0002], ["Si", 0.6645, 0.8334, 0.0008], ["Si", 0.5, 0.9979, 0.9986], ["Si", 0.6632, 0.3329, 0.9998], ["Si", 0.8335, 0.6722, 0.9997], ["Si", 0.8343, 0.167, 0.0006], ["C", 0.1654, 0.6654, 0.0121], ["C", 0.3331, 0.001, 0.0112], ["C", 0.1678, 0.1684, 0.0134], ["C", 0.333, 0.4998, 0.0118], ["C", 0.4988, 0.8337, 0.0135], ["C", 0.5001, 0.3353, 0.0135], ["C", 0.6668, 0.6681, 0.0133], ["C", 0.8342, 0.9997, 0.0126], ["C", 0.6655, 0.1664, 0.012], ["C", 0.8319, 0.5018, 0.0117], ["C", 0.0001, 0.8342, 0.0136], ["C", 0.9996, 0.3331, 0.0139], ["Si", 0.1664, 0.6663, 0.0515], ["Si", 0.3333, 0.0001, 0.0512], ["Si", 0.1669, 0.167, 0.052], ["Si", 0.3332, 0.4999, 0.0515], ["Si", 0.4996, 0.8334, 0.0519], ["Si", 0.4999, 0.3337, 0.0521], ["Si", 0.6667, 0.6667, 0.052], ["Si", 0.8336, 0.9998, 0.0518], ["Si", 0.6661, 0.1664, 0.0515], ["Si", 0.8329, 0.5004, 0.0514], ["Si", 0.9999, 0.8333, 0.0521], ["Si", 0.0, 0.3333, 0.0522], ["C", 0.1667, 0.5, 0.0648], ["C", 0.3333, 0.8333, 0.0648], ["C", 0.1667, 1.0, 0.0648], ["C", 0.3333, 0.3333, 0.0648], ["C", 0.5, 0.6667, 0.0648], ["C", 0.5, 0.1667, 0.0648], ["C", 0.6667, 0.5, 0.0648], ["C", 0.8333, 0.8333, 0.0648], ["C", 0.6667, 1.0, 0.0648], ["C", 0.8333, 0.3333, 0.0648], ["C", 0.0, 0.6667, 0.0648], ["C", 0.0, 0.1667, 0.0648], ["Si", 0.1667, 0.5, 0.1039], ["Si", 0.3333, 0.8333, 0.1039], ["Si", 0.1667, 1.0, 0.1039], ["Si", 0.3333, 0.3333, 0.1039], ["Si", 0.5, 0.6667, 0.1039], ["Si", 0.5, 0.1667, 0.1039], ["Si", 0.6667, 0.5, 0.1039], ["Si", 0.8333, 0.8333, 0.1039], ["Si", 0.6667, 1.0, 0.1039], ["Si", 0.8333, 0.3333, 0.1039], ["Si", 0.0, 0.6667, 0.1039], ["Si", 0.0, 0.1667, 0.1039], ["C", 0.1667, 0.6667, 0.1169], ["C", 0.3333, 0.0, 0.1169], ["C", 0.1667, 0.1667, 0.1169], ["C", 0.3333, 0.5, 0.1169], ["C", 0.5, 0.8333, 0.1169], ["C", 0.5, 0.3333, 0.1169], ["C", 0.6667, 0.6667, 0.1169], ["C", 0.8333, 0.0, 0.1169], ["C", 0.6667, 0.1667, 0.1169], ["C", 0.8333, 0.5, 0.1169], ["C", 0.0, 0.8333, 0.1169], ["C", 0.0, 0.3333, 0.1169], ["Si", 0.1667, 0.6667, 0.1558], ["Si", 0.3333, 0.0, 0.1558], ["Si", 0.1667, 0.1667, 0.1558], ["Si", 0.3333, 0.5, 0.1558], ["Si", 0.5, 0.8333, 0.1558], ["Si", 0.5, 0.3333, 0.1558], ["Si", 0.6667, 0.6667, 0.1558], ["Si", 0.8333, 0.0, 0.1558], ["Si", 0.6667, 0.1667, 0.1558], ["Si", 0.8333, 0.5, 0.1558], ["Si", 0.0, 0.8333, 0.1558], ["Si", 0.0, 0.3333, 0.1558], ["C", 1.0, 0.5, 0.1687], ["C", 0.1667, 0.8333, 0.1687], ["C", 0.0, 0.0, 0.1687], ["C", 0.1667, 0.3333, 0.1687], ["C", 0.3333, 0.6667, 0.1687], ["C", 0.3333, 0.1667, 0.1687], ["C", 0.5, 0.5, 0.1687], ["C", 0.6667, 0.8333, 0.1687], ["C", 0.5, 1.0, 0.1687], ["C", 0.6667, 0.3333, 0.1687], ["C", 0.8333, 0.6667, 0.1687], ["C", 0.8333, 0.1667, 0.1687], ["Si", 1.0, 0.5, 0.2077], ["Si", 0.1667, 0.8333, 0.2077], ["Si", 0.0, 0.0, 0.2077], ["Si", 0.1667, 0.3333, 0.2077], ["Si", 0.3333, 0.6667, 0.2077], ["Si", 0.3333, 0.1667, 0.2077], ["Si", 0.5, 0.5, 0.2077], ["Si", 0.6667, 0.8333, 0.2077], ["Si", 0.5, 1.0, 0.2077], ["Si", 0.6667, 0.3333, 0.2077], ["Si", 0.8333, 0.6667, 0.2077], ["Si", 0.8333, 0.1667, 0.2077], ["C", 0.1667, 0.6667, 0.2207], ["C", 0.3333, 0.0, 0.2207], ["C", 0.1667, 0.1667, 0.2207], ["C", 0.3333, 0.5, 0.2207], ["C", 0.5, 0.8333, 0.2207], ["C", 0.5, 0.3333, 0.2207], ["C", 0.6667, 0.6667, 0.2207], ["C", 0.8333, 0.0, 0.2207], ["C", 0.6667, 0.1667, 0.2207], ["C", 0.8333, 0.5, 0.2207], ["C", 0.0, 0.8333, 0.2207], ["C", 0.0, 0.3333, 0.2207], ["H", 0.1667, 0.6667, 0.2428], ["H", 0.3333, 0.0, 0.2428], ["H", 0.1667, 0.1667, 0.2428], ["H", 0.3333, 0.5, 0.2428], ["H", 0.5, 0.8333, 0.2428], ["H", 0.5, 0.3333, 0.2428], ["H", 0.6667, 0.6667, 0.2428], ["H", 0.8333, 0.0, 0.2428], ["H", 0.6667, 0.1667, 0.2428], ["H", 0.8333, 0.5, 0.2428], ["H", 0.0, 0.8333, 0.2428], ["H", 0.0, 0.3333, 0.2428], ["O", 0.4007, 0.9018, 0.8403], ["Nb", 0.973, 0.8596, 0.8791], ["O", 0.6748, 0.3528, 0.5991], ["O", 0.0339, 0.2082, 0.9203], ["O", 0.6514, 0.8273, 0.9672], ["O", 0.6535, 0.4729, 0.7975], ["O", 0.9852, 0.1443, 0.8291], ["O", 0.3142, 0.6446, 0.5989], ["O", 0.027, 0.0069, 0.9667], ["O", 0.8037, 0.6646, 0.8749], ["O", 0.0742, 0.0361, 0.7145], ["Nb", 0.1504, 0.6642, 0.9011], ["O", 0.7059, 0.3731, 0.8587], ["Ti", 0.0303, 0.6788, 0.6723], ["O", 0.5629, 0.7659, 0.9191], ["O", 0.8339, 0.3148, 0.7444], ["Nb", 0.1671, 0.1727, 0.9386], ["O", 0.5115, 0.1768, 0.8196], ["O", 0.6245, 0.5461, 0.9193], ["O", 0.8507, 0.5412, 0.6448], ["O", 0.1461, 0.3156, 0.9662], ["O", 0.8511, 0.0696, 0.7424], ["Ti", 0.3427, 0.4731, 0.8519], ["O", 0.8297, 0.0332, 0.6438], ["O", 0.3613, 0.1368, 0.6952], ["O", 0.4581, 0.1445, 0.8738], ["O", 0.6936, 0.4851, 0.7383], ["Nb", 0.778, 0.4022, 0.7193], ["O", 0.1185, 0.0969, 0.6503], ["O", 0.3419, 0.3026, 0.9209], ["Nb", 0.6699, 0.0041, 0.6217], ["O", 0.4993, 0.9812, 0.9648], ["O", 0.0393, 0.3239, 0.6453], ["O", 0.7587, 0.0408, 0.7932], ["O", 0.4119, 0.6623, 0.8621], ["O", 0.1555, 0.3292, 0.6002], ["O", 0.129, 0.63, 0.6472], ["O", 0.1771, 0.3499, 0.8695], ["O", 0.9856, 0.4718, 0.9666], ["O", 0.3111, 0.1356, 0.5983], ["Nb", 0.6655, 0.6053, 0.7684], ["O", 0.8309, 0.6551, 0.5982], ["O", 0.9589, 0.027, 0.8802], ["O", 0.6578, 0.6343, 0.6477], ["O", 0.853, 0.8325, 0.9202], ["Nb", 0.1884, 0.2216, 0.7993], ["O", 0.5343, 0.3218, 0.6487], ["O", 0.6578, 0.8478, 0.6], ["O", 0.7323, 0.7635, 0.7955], ["O", 0.0555, 0.2892, 0.7806], ["Nb", 0.648, 0.5018, 0.6265], ["Ti", 0.0034, 0.1638, 0.629], ["O", 0.0921, 0.4837, 0.9171], ["Ti", 0.9776, 0.6431, 0.6183], ["Nb", 0.9458, 0.9731, 0.7465], ["O", 0.6103, 0.325, 0.909], ["Nb", 0.201, 0.507, 0.6284], ["O", 0.1407, 0.8217, 0.966], ["O", 0.133, 0.6343, 0.8662], ["O", 0.6789, 0.9017, 0.8411], ["O", 0.137, 0.84, 0.6919], ["Ti", 0.4604, 0.8223, 0.9426], ["O", 0.0287, 0.8089, 0.6429], ["O", 0.0091, 0.5128, 0.5978], ["Nb", 0.963, 0.3219, 0.9405], ["O", 0.5242, 0.0078, 0.598], ["O", 0.8115, 0.3215, 0.8015], ["O", 0.3352, 0.5244, 0.6495], ["O", 0.4974, 0.5736, 0.7607], ["O", 0.8463, 0.1743, 0.9672], ["O", 0.3043, 0.4109, 0.8167], ["O", 0.5818, 0.051, 0.6518], ["O", 0.8379, 0.7002, 0.9658], ["O", 0.3378, 0.8051, 0.9143], ["Nb", 0.504, 0.1634, 0.6678], ["O", 0.2376, 0.1173, 0.826], ["O", 0.5144, 0.5002, 0.5991], ["O", 0.3428, 0.6765, 0.9658], ["O", 0.5946, 0.0067, 0.8873], ["O", 0.9257, 0.8629, 0.8398], ["Ti", 0.5171, 0.8566, 0.8602], ["O", 0.6408, 0.3304, 0.966], ["Nb", 0.3449, 0.0447, 0.8455], ["Ti", 0.0093, 0.8338, 0.9431], ["O", 0.1624, 0.9168, 0.8678], ["O", 0.8189, 0.7783, 0.7441], ["O", 0.313, 0.0165, 0.6487], ["O", 0.83, 0.1562, 0.5996], ["O", 0.9359, 0.5456, 0.6998], ["Ti", 0.6533, 0.4896, 0.8818], ["O", 0.279, 0.2206, 0.7702], ["O", 0.3417, 0.1991, 0.9661], ["O", 0.4958, 0.4533, 0.8631], ["O", 0.1492, 0.8278, 0.5978], ["O", 0.8406, 0.2301, 0.8661], ["Ti", 0.6831, 0.7255, 0.9378], ["O", 0.7994, 0.261, 0.9184], ["O", 0.0172, 0.7301, 0.9114], ["O", 0.6529, 0.2564, 0.6948], ["O", 0.0162, 0.0145, 0.5999], ["Nb", 0.175, 0.9933, 0.6231], ["Ti", 0.995, 0.1976, 0.8643], ["Nb", 0.5219, 0.363, 0.9405], ["O", 0.1304, 0.0024, 0.9207], ["Nb", 0.6787, 0.2066, 0.8858], ["O", 0.0008, 0.006, 0.7844], ["Ti", 0.1739, 0.0257, 0.6862], ["Nb", 0.8638, 0.217, 0.7767], ["O", 0.5214, 0.5103, 0.966], ["Ti", 0.672, 0.3439, 0.819], ["Nb", 0.8312, 0.9282, 0.8166]]}, "definitions": "The barrier for holes is the channel's valence edge less the insulator's, and that for electrons is the insulator's conduction edge less the channel's. By our own rule, the glass's valence edge passes over one filled level for every 20 anions, which in oxides usually puts it 0.2 to 0.7 eV under the highest, and with nitrogen can put it further. Its conduction edge passes over up to as many empty levels that are spread over fewer than ten atoms.", "run_times": ["r²SCAN and HSE06 on the channel's crystal (8 atoms): 8 s on 16 vCPUs (Intel Xeon).", "melt, quench and vibrations of the glass with PET-MAD, 6 runs (99 atoms): 2,162 to 2,311 s each on 4 vCPUs (AMD EPYC).", "r²SCAN relaxation of the glass in the DFT code, 6 runs (99 atoms): 244 to 879 s each on 16 vCPUs (Intel Xeon).", "levels of the glass in the DFT code, once with HSE06 and twice with dielectric-dependent PBE0, 6 runs (99 atoms): 373 to 665 s each on 16 vCPUs (Intel Xeon).", "melt and quench of the insulator on the channel with PET-MAD, 10 runs (279 atoms): 1,101 to 1,541 s each on 16 vCPUs (AMD EPYC).", "r²SCAN relaxation of the stack in the DFT code, 10 runs (375 atoms): 203 to 591 s each on 16 vCPUs (Intel Xeon)."]}